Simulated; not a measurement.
{"formula": "LaVOSe2", "space_group": "C2/m", "property": "effective masses", "method": {"name": "HSE06 without spin–orbit coupling or phonons, as the bare bands' conductivity masses, averaged over each edge's carriers at 300 K", "program": "dft"}, "notes": ["The masses are averaged over any magnetic domains, with the moments held in their order, which a real crystal may have lost at 300 K.", "Holes at 300 K, from the DFT code's levels in HSE06, without spin–orbit coupling, which isn't set up here for magnets. The sums are on a k-mesh of 8,640 points, which is filled where there are carriers. HSE06's levels were found at 237 distinct points, and give a gap of 0.80 eV.", "HSE06 can hold up moments and open a false gap in a compound that is really a metal, as many with one d electron or a mixed valence are.", "The remaining notes are on the crystal's structure and ground state.", "One compound that might be among its lowest competing phases, La₁₃V₇O₁₅Se₁₆ (space group Cmc2_1, with 102 atoms in its primitive cell), went uncalculated, so the energy above the hull may be too low.", "r²SCAN can give a metal moments that are too large, or that the real one lacks, and can choose the wrong order."], "caution": "Some of these results are doubtful; see the notes after them.", "values": {"electron_mass_mₑ": 3.2, "electron_mass_in_the_lightest_direction_mₑ": 1.5, "electron_mass_in_the_heaviest_direction_mₑ": 39, "electron_density_of_states_mass_mₑ": 4.3, "effective_density_of_conduction_states_at_300_K_per_cm3": 2.2e+20, "hole_mass_mₑ": 0.37, "hole_mass_in_the_lightest_direction_mₑ": 0.23, "hole_mass_in_the_heaviest_direction_mₑ": 3.4, "hole_density_of_states_mass_mₑ": 0.55, "effective_density_of_valence_states_at_300_K_per_cm3": 1e+19}, "structure": {"cell": {"a": 11.75, "b": 3.888, "c": 8.493, "beta": 90.05}, "sites": [["La", "4i", 0.2307, 0, 0.6966], ["V", "2a", 0, 0, 0], ["V", "2d", 0, 0.5, 0.5], ["O", "4i", 0.3366, 0, 0.443], ["Se", "4i", 0.0451, 0, 0.3006], ["Se", "4i", 0.3594, 0, 0.0354]], "relaxed_in": "r²SCAN", "starting_structure": "a measured one from the Crystallography Open Database"}, "ground_state": {"method": "r²SCAN", "program": "dft", "energy_above_hull_meV_per_atom": 4, "magnetic_order": "antiferromagnetic"}, "notes_on_the_results": {"notes": ["Electrons at 300 K, from the DFT code's levels in HSE06, without spin–orbit coupling, which isn't set up here for magnets. The sums are on a k-mesh of 1,280 points, which is filled where there are carriers. HSE06's levels were found at 405 distinct points, and give a gap of 0.80 eV.", "Over all their valleys, the conductivity mass is 1.54 mₑ along b, 3.60 along c and 38.5 along a, with a harmonic mean of 3.15. The density-of-states mass is 4.30 mₑ, and so the complexity factor is 1.6, which is that mass over the conductivity mass's harmonic mean in all three directions, both unrounded, to the power 3/2. Among the calculated states within 0.1 eV of the edge and the valleys within 0.2 eV, the next band of its spin lies at least 0.19 eV higher at the same wavevector.", "HSE06 can misplace one valley against another by 0.1 eV. The assured values, the least that are left with any one moved that far, though none beyond 0.2 eV is moved towards the edge, are 2.96 mₑ for the density-of-states mass and 1.2 for the complexity factor. With such a move either way, of the farther valleys too, or with none, the conductivity mass is estimated at 0.82 to 1.86 mₑ in whichever direction is then lightest, and 19.4 to 170 in the heaviest.", "The magnetic cell is twice as large as the crystal's primitive cell. That folds the bands, so the next band can be the same one, brought from another wavevector.", "Over all their valleys, the conductivity mass is 0.23 mₑ along b, 0.29 at 3° from a and 3.41 at 3° from the normal to the ab plane, with a harmonic mean of 0.37. The density-of-states mass is 0.55 mₑ, and so the complexity factor is 1.8, which is that mass over the conductivity mass's harmonic mean in all three directions, both unrounded, to the power 3/2. Among the calculated states within 0.1 eV of the edge, the next band of its spin lies at least 0.99 eV lower at the same wavevector.", "Real carriers in bands so narrow often hop as small polarons, which are left out.", "The remaining notes are on the crystal's structure and ground state.", "The ground state's bands, in r²SCAN, touch or overlap only slightly, and that functional can close a real gap."], "on_the_method": {"known_error": "We have no test on magnets or on bands so narrow or on so narrow a gap, and in our tests on 15 crystals without moments and with gaps over 1 eV, HSE06's electron masses were typically 10% from the measured ones, while holes' are less sure."}}, "run_times": {"this_property": ["HSE06 single point with band energies, 95 runs (20 atoms, 48 k-points, spin-polarised): from 9.6 min to 73 min (both of those: bands at 4 k-points) on 32 vCPUs, summing to 24 h.", "PBEsol+U single point, 4 runs (20 atoms, 6 k-points, spin-polarised): 16 to 24 s each on 4 vCPUs (AMD EPYC), summing to 76 s.", "PBEsol+U search for the lowest filling of the orbitals (20 atoms, 6 k-points, spin-polarised, light settings): 6.2 min on 4 vCPUs (AMD EPYC).", "Together these used 773 vCPU-hours."]}}